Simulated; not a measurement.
{"formula": "CuFe2InSe4", "space_group": "I-42m", "property": "surface energy and band edges", "of": {"face": "(1 1 2)", "terminations": ["3 Se, with Se at 0.18 Å beneath it as cut", "CuFe2In, with Se at 0.70 Å beneath it as cut"]}, "method": {"name": "r²SCAN on a slab, with HSE06 for the band edges that are marked so", "program": "dft", "known_error": "Magnets with a gap are untested, and on ten faces of other crystals ionisation energies were on average 0.8 eV too low in r²SCAN and 0.4 eV off in HSE06, and up to 1.7 and 1.1 too low."}, "notes": ["The slab was started in the crystal's magnetic order, and no other was tried at the face.", "The moments are sizes, for each element's outermost atoms, however deep those lie. Each is within a sphere whose radius is about 0.4 of its atom's shortest bond, so a change in that bond at the face changes the value by that alone.", "The cut breaks 3.5 Fe–Se (2.45 Å), 1.8 Cu–Se (2.41 Å) and 1.8 In–Se (2.61 Å) bonds per nm², for the two new faces together.", "The slab's two sides differ, so its energy and stress are their means, and any pair of numbers is in the order of the terminations.", "The slab's atoms weren't shaken in DFT, so any distortion that orders the orbitals at the face may have been missed. In our tests with a U on six faces whose ions have a choice of orbitals, shaking lowered two surface energies, by 12 and 23%.", "The slab is bare and stoichiometric. A learned potential (PET-OMat) chose its cut and starting positions, from which r²SCAN relaxed it, with its middle held. A reconstruction may have been missed.", "The remaining notes are on the crystal's structure and ground state.", "r²SCAN's large moments can open a gap in a chalcogenide or pnictide of Fe, Co or Ni that is really a metal, as FeSe is, though a real gap may also be over twice as wide.", "r²SCAN can choose the wrong magnetic order, or give one to a crystal that really has none."], "caution": "Some of these results are doubtful; see the notes after them.", "structure": {"cell": {"a": 5.681, "c": 11.637}, "sites": [["Cu", "2a", 0, 0, 0], ["Fe", "4d", 0, 0.5, 0.25], ["In", "2b", 0, 0, 0.5], ["Se", "8i", 0.2344, 0.2344, 0.1293]], "relaxed_in": "r²SCAN", "starting_structure": "a calculated one from the Materials Project", "slab": {"atoms": 48, "thickness_A": 19.8, "surface_cell": {"a": 7.07, "b": 8.03, "gamma": 90.0}}}, "values": {"mean_surface_energy_J_per_m2": 0.38, "ionisation_energy_eV": [5.4, 4.21], "electron_affinity_eV": [5.2, 4.02], "ionisation_energy_hse06_eV": [6.32, 5.19], "electron_affinity_hse06_eV": [4.64, 3.51], "mean_tensile_surface_stress_averaged_over_directions_N_per_m": 0.7, "outer_atoms_move_out_from_slab_middle_A": [{"Se": {"least": -0.12, "greatest": -0.01}}, {"In": 1.04, "Fe": -0.95, "Cu": -0.81}], "moment_within_spheres_of_topmost_atoms_μB": [{"Fe": 3.51}, {"Fe": 3.22}], "their_moment_within_spheres_in_the_crystal_μB": [{"Fe": 3.27}, {"Fe": 3.27}]}, "ground_state": {"method": "r²SCAN", "program": "dft", "energy_above_hull_meV_per_atom": 55, "magnetic_order": "antiferromagnetic"}, "notes_on_the_results": {"notes": ["Relaxing moves In atoms by up to 1.1 Å, so the values are of a face that has rearranged, and may no longer end as it was cut."]}, "run_times": {"this_property": ["The learned potential PET-OMat, first guess at the structure, which DFT may not use (8 atoms): 12 s on 4 vCPUs (Intel Xeon).", "The learned potential PET-OMat, screening and relaxations of candidate slabs, 3 runs (at most 96 atoms): from 96 s (1 face) to 6.2 min (13 faces) on 16 vCPUs (AMD EPYC), summing to 9.4 min.", "r²SCAN single point, 8 runs (spin-polarised, cell with vacuum): from 33 s (24 atoms, 9 k-points) to 4.2 min (48 atoms, 16 k-points) on 16 vCPUs (AMD EPYC), summing to 16 min.", "r²SCAN single point, 2 runs (spin-polarised): 76 s (8 atoms, 150 k-points) and 83 s (24 atoms, 9 k-points, cell with vacuum) on 4 vCPUs (AMD EPYC).", "r²SCAN single point, 3 runs (spin-polarised): from 44 s (8 atoms, 144 k-points) to 2.1 min (24 atoms, 16 k-points, cell with vacuum) on 4 vCPUs, summing to 4.5 min.", "r²SCAN single point (32 atoms, 16 k-points, spin-polarised, cell with vacuum): 1.7 min on 16 vCPUs (Intel Xeon).", "r²SCAN relaxation in a fixed cell (32 atoms, 12 k-points, spin-polarised, cell with vacuum, 9 steps): 12 s on one H100 GPU.", "r²SCAN relaxation in a fixed cell (24 atoms, 16 k-points, spin-polarised, cell with vacuum, 7 steps): 1.9 min on 16 vCPUs (AMD EPYC).", "r²SCAN relaxation in a fixed cell, 4 runs (spin-polarised, cell with vacuum): from 90 s (32 atoms, 16 k-points, 4 steps) to 4.2 min (48 atoms, 12 k-points, 6 steps) on 16 vCPUs (AMD EPYC), summing to 10 min.", "r²SCAN single point with band energies, 3 runs (spin-polarised, cell with vacuum): from 2.3 min (32 atoms, 25 k-points, bands at 38 k-points) to 5.1 min (48 atoms, 16 k-points, bands at 20 k-points) on 16 vCPUs (AMD EPYC), summing to 10 min.", "r²SCAN single point with band energies, 2 runs (8 atoms, bands at 1 k-point, spin-polarised): 15 s (75 k-points) and 21 s (5×5×5 k-mesh) on 4 vCPUs (AMD EPYC).", "HSE06 single point with band energies (8 atoms, 75 k-points, bands at 1 k-point, spin-polarised): 60 s on 16 vCPUs (AMD EPYC).", "HSE06 single point, 3 runs (spin-polarised, cell with vacuum): from 3.8 min (24 atoms, 9 k-points) to 5.3 min (32 atoms, 6 k-points) on 16 vCPUs (AMD EPYC), summing to 14 min.", "Together these used 17 vCPU-hours and 12 s of an H100.", "These runs were for 3 cuts of its faces together."]}}